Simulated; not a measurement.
{"formula": "Bi2OF4", "space_group": "C2/c", "property": "large polarons", "method": {"name": "r²SCAN, by Fröhlich's model and Feynman's solution of it, from the band masses, the Born charges and the vibrations at Γ", "program": "dft", "known_error": "In our tests on six simple semiconductors and halides, the electrons' coupling lay within 20% of the value that follows from measurements in five (listed by Devreese, arXiv:cond-mat/0004497) and was half of it in CuCl (whose measured phonon we took from memory), and holes, edges of d or f bands and compounds of Pb, Bi or Po weren't tested."}, "notes": ["Spin–orbit coupling is left out. Where an edge is made of the levels of Bi, other than s levels, it can change that carrier's mass severalfold, and the other values change with the mass.", "Masses are in electron masses, at the polar phonons' energy from each band edge, and α is the Fröhlich coupling. The model leaves out short-range forces, which can trap a carrier whatever its α.", "Here k is in the reciprocal vectors of the cell that is given.", "The remaining notes are on the crystal's structure and ground state.", "With spin–orbit coupling a gap in r²SCAN is usually too narrow, so it needn't be nearer the real one than the gap without."], "caution": "The crystal's structure or ground state is in some doubt; see the notes after the results.", "values": {"electron_frohlich_coupling": 4.1, "electron_polaron_binding_meV": 213, "electron_polaron_mass_m_e": 3.7, "hole_frohlich_coupling": 7.78, "hole_polaron_binding_meV": null, "hole_polaron_mass_m_e": null, "mean_longitudinal_polar_phonon_meV": 49}, "structure": {"cell": {"a": 13.236, "b": 5.98, "c": 5.488, "beta": 115.07}, "sites": [["Bi", "8f", 0.1086, 0.2186, 0.1437], ["O", "4e", 0, 0.9817, 0.25], ["F", "8f", 0.0765, 0.3597, 0.5109], ["F", "8f", 0.2246, -0.013, 1.0075]], "relaxed_in": "r²SCAN", "starting_structure": "a calculated one from the Materials Project"}, "ground_state": {"method": "r²SCAN", "program": "dft", "energy_above_hull_meV_per_atom": 0, "magnetic_order": "none"}, "notes_on_the_results": {"notes": ["ε∞ is 3.80 and ε₀ is 27.9, and 1/ε∞ − 1/ε₀, as a mean over directions, is 0.227. The longitudinal polar modes that screen most lie between 38 and 64 meV.", "Electrons, at a point near k = (1, 0.2, 0): the conductivity mass is 1.2, and α uses ⟨√m⟩² = 1.1. Summed over the polar modes, α is 4.10, and with a mean phonon of 49 meV the length √(ħ/2mω) is 8.3 Å. The polaron is bound by 213 meV, and its mass is 3.7. With the band's anisotropy, the coupling adds to the polaron's mass, to first order, as α = 4.69 would in a round band. By direction and band, the masses run from about 0.57 to 2.9 or more, so one mass stands for them only roughly. The band is no ellipsoid, and by a rough estimate its warping could change the polaron's mass by a tenth to a fifth.", "Holes, at the zone-boundary point k = (0.5, 0.5, 0): the conductivity mass is 3.3, and α uses ⟨√m⟩² = 4.2. Summed over the polar modes, α is 7.78, and with a mean phonon of 49 meV the length √(ħ/2mω) is 4.3 Å. The polaron is bound by 458 meV, and its mass is 180. With the band's anisotropy, the coupling adds to the polaron's mass, to first order, as α = 11.11 would in a round band. By direction and band, the masses run from about 1.3 to 36 or more, so one mass stands for them only roughly. The polaron's binding and mass count as no value, since so strongly coupled a carrier may well trap itself and hop, which a large polaron's model doesn't describe.", "Each band within 0.12 eV of an edge is calculated out to 0.4 Å⁻¹ from it, and interpolated smoothly between the calculated directions. The conductivity mass is from the carriers' mean squared speed in those bands, by Boltzmann's weights. Their kT is set to two fifths of the phonons' energy, so that a parabolic band's current would be carried at that energy.", "For the coupling and the range of masses, a band is taken as a parabola in each direction, which understates α and the polaron's mass where it flattens further out. Where it doesn't reach the phonons' energy, the parabola is fitted where it comes nearest to that, and is rough. In the coupling, a split-off band counts by its Boltzmann factor at 300 K, or is left out if it's over 0.04 eV away and flat in some direction. A polaron's mass is the conductivity mass times the factor that Feynman's whole solution gives for the ellipsoid that best fits its band.", "The remaining notes are on the crystal's structure and ground state.", "The crystal's relaxation moved far from the starting structure.", "Without spin–orbit coupling, a wide gap in r²SCAN of an oxide of Bi is typically within about 10% of the measured edge of absorption."]}, "run_times": {"this_property": ["r²SCAN DFPT Γ-point phonons, permittivity and Born charges with their ground state (14 atoms, 48 k-points, further k-points of its own for the field's response): 40 s on 16 vCPUs (Intel Xeon).", "r²SCAN single point with band energies, 2 runs (14 atoms, 48 k-points): 26 s (bands at 196 k-points) and 26 s (bands at 189 k-points) on 16 vCPUs (Intel Xeon).", "r²SCAN single point with band energies (14 atoms, 48 k-points, bands at 15 k-points): 14 s on 4 vCPUs (Intel Xeon).", "Together these used 25 vCPU-minutes."]}}